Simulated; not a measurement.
{"formula": "YHfCu", "space_group": "Cmcm", "property": "relaxed structure and formation energy", "method": {"name": "r²SCAN", "program": "dft", "known_error": "On alloys and other crystals with few anions or none in our tests, it missed measured formation enthalpies by 0.05 eV per atom and volumes by 1.5% on average. Its competing phases and elements may have used any of our builds. Put on one zero, their energies agreed within 0.13 meV per atom in nine of ten, but about one magnetic run in fifty ended in another state."}, "notes": ["A learned potential took the relaxation's first steps, and DFT finished it. No distortion of lower symmetry was looked for, except any that an order of spins or orbitals brings, so the crystal may be unstable against one.", "The values with spin–orbit coupling rest on a further run, with no atom moved. All the others leave it out.", "The hull is built from a list of measured and predicted phases of these elements, in the same method. Most of those were relaxed by a learned potential and then loosely by DFT, which in a few left the potential's cell as it was.", "In our tests the cohesive energies of 22 transition metals missed by 0.4 eV per atom on average, and a compound carries its elements' errors in proportion.", "The states at the Fermi level are averaged over about 0.1 eV.", "The formation energy is relative to hcp Y (ferromagnetic in r²SCAN, unlike the real metal; the moments lower that metal by about 40 meV per Y atom), hcp Hf and fcc Cu.", "Our list of phases has no other structure of this formula, so none was compared."], "values": {"formation_energy_eV_per_atom": -0.102, "energy_above_hull_meV_per_atom": 60, "cohesive_energy_eV_per_atom": 4.89, "band_gap_eV": 0.0, "states_at_fermi_level_per_eV_per_atom": 0.66, "unenhanced_sommerfeld_coefficient_mJ_per_K2_per_mol_of_atoms": 1.56, "density_g_per_cm3": 8.57, "volume_Å3_per_atom": 21.38, "magnetic_order": "none", "formation_energy_with_spin_orbit_eV_per_atom": -0.103, "band_gap_with_spin_orbit_eV": 0.0, "states_at_fermi_level_with_spin_orbit_per_eV_per_atom": 0.66, "dimensions_of_bonding": 3, "is_polar": false, "nearest_neighbours_Å": {"Hf–Cu": 2.67, "Y–Cu": 3.0}, "neighbours": {"Y": "6 Cu (4 at 3.00 and 2 at 3.12 Å), 4 Hf (2 at 3.33 and 2 at 3.43 Å) and 4 Y (2 at 3.38 and 2 at 3.48 Å)", "Hf": "2 Cu at 2.67 Å (79° apart), 6 Hf (4 at 3.08 and 2 at 3.38 Å) and 4 Y (2 at 3.33 and 2 at 3.43 Å)", "Cu": "2 Hf at 2.67 Å (79° apart) and 6 Y (4 at 3.00 and 2 at 3.12 Å)"}, "shortest_distances_of_other_pairs_Å": {"Cu–Cu": 3.38}, "lowest_mixture_of_other_formulas": [{"formula": "YCu", "space_group": "Pnma", "share_of_atoms": 0.667, "formation_energy_eV_per_atom": -0.242, "structure_is_from": "the Materials Project"}, {"formula": "Hf", "share_of_atoms": 0.333}], "energy_above_that_mixture_meV_per_atom": 60}, "structure": {"cell": {"a": 3.383, "b": 15.361, "c": 4.938}, "sites": [["Y", "4c", 0, 0.0799, 0.25], ["Hf", "4c", 0, 0.7742, 0.25], ["Cu", "4c", 0, 0.4089, 0.25]], "relaxed_in": "r²SCAN", "before_relaxation": {"source": "a calculated one from the Alexandria database", "space_group": "Cmcm", "cell": {"a": 3.386, "b": 15.412, "c": 4.968}, "sites": [["Y", "4c", 0, 0.0812, 0.25], ["Hf", "4c", 0, 0.7736, 0.25], ["Cu", "4c", 0, 0.4114, 0.25]]}}, "notes_on_the_results": {"notes": ["No lower state came from starting with parallel or opposed spins."]}, "run_times": {"relaxation_and_ground_state": ["The learned potential PET-MAD, first guess at the structure, which DFT may not use (6 atoms): 13 s on 4 vCPUs (AMD EPYC).", "r²SCAN single point, 9 runs: from 15 s (6 atoms, 288 k-points, light settings) to 58 s (12 atoms, 144 k-points, spin-polarised, light settings) on 4 vCPUs (Intel Xeon), summing to 4.8 min.", "r²SCAN single point, 2 runs (12 atoms, 144 k-points, spin-polarised, light settings): 10 s each on 16 vCPUs (AMD EPYC).", "r²SCAN relaxation (6 atoms, 288 k-points, 6 steps): 27 s on 4 vCPUs (Intel Xeon).", "r²SCAN relaxation (6 atoms, 750 k-points, 4 steps): 10 s on 16 vCPUs (AMD EPYC).", "r²SCAN single point with band energies (6 atoms, 360 k-points, bands at 291 k-points): 18 s on 16 vCPUs (Intel Xeon).", "r²SCAN single point with density of states (6 atoms, 162 k-points, 1,296-point k-mesh for the density of states): 24 s on 4 vCPUs (Intel Xeon).", "r²SCAN+SOC single point with density of states (6 atoms, 162 k-points, 1,296-point k-mesh for the density of states): 33 s on 16 vCPUs (Intel Xeon).", "Together these used 45 vCPU-minutes."]}}